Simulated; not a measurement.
{"material": "amorphous Si₇₄N₂₆ at 2.586 g/cm³", "family": "covalent amorphous films", "design": {"base": "Si", "second": "N", "second_percent": 26, "third": null, "third_percent": 0, "fourth": null, "fourth_percent": 0, "packing": 101}, "nominal_atomic_percent": {"N": 26.0, "Si": 74.0}, "method": "One cell of this glass, which learned potentials quenched from the melt and DFT then relaxed. One cell's values scatter about the glass's. Springs hindered gas molecules from forming while it was hot, and where there is Si they also hinder any O from bonding to C or H. The density is an input. So fast a quench leaves far more dangling bonds than a real film has, and the composition may really crystallise or unmix. VASP then calculated the cells in r²SCAN+rVV10 at one k-point, without spin. A cell counts as relaxed if no force is over 0.15 eV/Å. A learned potential proposes how the ions follow a strain or a field, and directions in which it slides are pinned. That can leave one cell's modulus a fifth too high. The moduli are Voigt's averages, an upper bound. Neighbours are counted within 0.4 Å of the sum of their covalent radii but not across four-membered rings, and their means are over the atoms other than hydrogen. The mean bond length averages each kind of bond's median, and leaves out bonds to hydrogen. The formation energy is from the elements' crystals and molecules, whose runs had their own cutoff and k-meshes, with no correction. The electrons' responses are plain r²SCAN's. The spectrum is of independent electrons on a finer mesh, with the empty bands raised by HSE06's shift. The index is at 633 nm, from ε∞ in a finite field, with that spectrum's dispersion. A defect's absorption can pull a cell's index below √ε∞.", "check_against_measurements": {"summary": "Against measurements on deposited films, at their measured densities, this method's mean error, and its root-mean-square error in a change, were: Young's modulus 15% high and 31% (9 cases, and 4 with no value); index 31% high and 76% (10 cases, and 7 with no value); dielectric constant κ 4% low and 23% (13 cases, and 1 with no value). Over amorphous materials of all sorts, they were 1% high and 2% for 50 bond lengths, and 1% high and 13% for 53 coordination numbers. The index did no better than predicting no change. No formation energy or thermal conductivity was compared.", "properties": {"Young's modulus": {"bar": "missed, with an error in a change of 31%, against a bar of 22% and 143% for predicting no change", "least_change_taken_as_resolved": "37%"}, "dielectric constant κ": {"bar": "missed, with an error in a change of 23%, against a bar of 15% and 40% for predicting no change", "least_change_taken_as_resolved": "27%"}, "mean bond length": {"bar": "missed, with an error in a change of 2.7% among films, against a bar of 2% and 22% for predicting no change", "least_change_taken_as_resolved": "4%"}, "mean coordination number": {"bar": "missed, with an error in a change of 13% (15% among films), against a bar of 10% and 69% for predicting no change", "least_change_taken_as_resolved": "17%"}}, "failed": {"refractive index": "an error in a change of 76%, against a bar of 3.5% and 18% for predicting no change"}}, "atoms_in_the_cell": {"N": 26, "Si": 74}, "density_g_per_cm3": 2.586, "youngs_modulus_gpa": 155.101, "mean_coordination": 3.78, "mean_bond_length_angstrom": 2.103, "formation_energy_ev_per_atom": -0.287, "pressure_gpa": 0.164, "bulk_modulus_gpa": 108.366, "shear_modulus_gpa": 61.477, "hse06_gap_between_levels_at_gamma_ev": 0.567, "failures": ["It gave no response to a field. Its ε∞ was very uneven or far too large, as a level in the gap can make it, and is left out."], "structure_from_the_learned_potential": {"cubic_cell_side_angstrom": 11.618, "positions_angstrom": {"N": [[6.585, 2.108, 9.814], [9.75, 1.403, 1.549], [3.314, 10.057, 10.946], [7.229, 4.971, 9.714], [7.307, 0.79, 2.623], [9.753, 8.201, 2.742], [9.565, 4.991, 8.179], [7.954, 0.199, 11.421], [5.372, 11.221, 0.823], [11.256, 3.644, 0.781], [8.864, 4.132, 2.162], [7.432, 4.286, 6.551], [7.655, 9.856, 1.787], [8.871, 3.092, 11.131], [8.538, 5.903, 4.382], [3.942, 1.075, 10.273], [11.517, 5.677, 10.196], [6.559, 4.275, 3.649], [11.317, 7.835, 0.328], [1.785, 7.799, 9.98], [10.532, 0.914, 10.485], [5.877, 11.003, 9.692], [0.421, 10.144, 10.304], [9.629, 10.915, 3.43], [6.454, 3.557, 0.73], [10.154, 10.33, 0.72]], "Si": [[9.586, 4.664, 3.673], [9.838, 2.359, 4.696], [2.283, 7.539, 8.284], [3.958, 3.588, 5.588], [7.858, 5.247, 7.989], [3.186, 6.985, 2.663], [8.627, 11.326, 7.907], [0.042, 5.627, 3.21], [9.115, 7.592, 4.342], [0.816, 6.835, 11.091], [3.286, 7.187, 4.925], [4.513, 1.741, 6.981], [7.35, 6.65, 10.451], [4.829, 5.76, 5.921], [7.029, 5.202, 5.072], [7.251, 0.449, 9.852], [6.872, 10.484, 6.522], [3.82, 5.053, 0.017], [3.977, 4.332, 9.481], [7.236, 3.469, 10.738], [2.22, 0.784, 3.324], [9.647, 3.077, 1.059], [4.694, 10.122, 2.072], [9.296, 7.966, 9.756], [7.182, 4.55, 2.019], [0.629, 2.425, 4.006], [9.017, 0.904, 3.048], [5.808, 7.704, 8.998], [1.323, 10.362, 3.972], [4.231, 6.209, 8.141], [4.613, 11.226, 10.87], [10.441, 8.547, 6.023], [10.088, 2.566, 9.991], [10.018, 3.333, 7.853], [1.883, 3.405, 9.557], [9.316, 9.772, 2.167], [8.254, 2.739, 6.429], [3.182, 9.811, 7.848], [9.643, 0.303, 0.211], [6.562, 1.113, 6.025], [10.762, 9.242, 11.137], [1.622, 8.736, 2.366], [6.555, 8.756, 2.573], [3.081, 9.67, 5.383], [4.183, 11.294, 4.004], [5.118, 3.265, 3.568], [2.702, 0.198, 6.698], [7.084, 8.631, 4.998], [7.239, 7.444, 7.171], [2.003, 9.532, 9.939], [0.405, 0.22, 9.903], [10.584, 6.226, 8.838], [7.03, 11.384, 1.209], [0.628, 0.75, 7.599], [0.327, 7.082, 7.062], [4.576, 7.069, 0.775], [0.716, 3.061, 7.561], [0.056, 4.039, 10.743], [11.25, 7.608, 2.061], [1.228, 6.039, 5.185], [1.95, 5.647, 1.182], [3.263, 9.0, 0.745], [2.667, 2.022, 1.345], [1.656, 3.791, 5.581], [10.289, 0.523, 6.361], [10.732, 10.536, 4.747], [6.822, 6.776, 1.23], [4.903, 2.179, 9.289], [2.291, 1.451, 10.713], [5.492, 9.916, 8.383], [6.036, 1.12, 3.777], [8.926, 9.016, 7.755], [4.709, 3.379, 1.275], [0.909, 3.652, 1.962]]}}, "structure_relaxed_by_dft": {"cubic_cell_side_angstrom": 11.618, "positions_angstrom": {"N": [[6.594, 2.125, 9.817], [9.729, 1.399, 1.561], [3.321, 10.06, 10.932], [7.234, 5.008, 9.732], [7.296, 0.755, 2.628], [9.76, 8.175, 2.746], [9.542, 5.017, 8.165], [7.964, 0.188, 11.408], [5.37, 11.198, 0.823], [11.242, 3.632, 0.757], [8.863, 4.128, 2.184], [7.386, 4.295, 6.573], [7.669, 9.842, 1.771], [8.865, 3.096, 11.133], [8.496, 5.899, 4.408], [3.951, 1.107, 10.308], [11.492, 5.685, 10.182], [6.539, 4.277, 3.652], [11.353, 7.841, 0.338], [1.779, 7.793, 9.967], [10.544, 0.919, 10.503], [5.876, 11.031, 9.677], [0.444, 10.163, 10.294], [9.635, 10.897, 3.43], [6.457, 3.567, 0.742], [10.166, 10.325, 0.72]], "Si": [[9.566, 4.665, 3.71], [9.765, 2.341, 4.725], [2.282, 7.527, 8.273], [3.952, 3.573, 5.587], [7.831, 5.273, 7.99], [3.156, 6.931, 2.597], [8.638, 11.336, 7.901], [11.617, 5.619, 3.268], [9.107, 7.576, 4.358], [0.821, 6.816, 11.079], [3.298, 7.13, 4.845], [4.473, 1.742, 7.02], [7.367, 6.682, 10.478], [4.816, 5.752, 5.904], [6.989, 5.189, 5.083], [7.264, 0.465, 9.836], [6.858, 10.52, 6.532], [3.894, 5.086, 11.586], [3.982, 4.345, 9.447], [7.232, 3.486, 10.743], [2.265, 0.776, 3.372], [9.64, 3.07, 1.067], [4.698, 10.122, 2.101], [9.327, 7.989, 9.762], [7.185, 4.552, 2.034], [0.628, 2.403, 3.957], [9.006, 0.891, 3.065], [5.792, 7.726, 9.053], [1.349, 10.363, 4.001], [4.261, 6.226, 8.126], [4.616, 11.24, 10.869], [10.445, 8.527, 6.021], [10.073, 2.551, 9.989], [9.978, 3.342, 7.862], [1.872, 3.431, 9.569], [9.329, 9.753, 2.167], [8.199, 2.734, 6.455], [3.187, 9.797, 7.779], [9.652, 0.304, 0.221], [6.503, 1.107, 6.021], [10.787, 9.247, 11.137], [1.651, 8.751, 2.363], [6.56, 8.754, 2.587], [3.096, 9.543, 5.363], [4.192, 11.27, 4.065], [5.098, 3.253, 3.547], [2.652, 0.264, 6.52], [7.073, 8.644, 5.04], [7.263, 7.492, 7.227], [2.011, 9.518, 9.931], [0.418, 0.25, 9.91], [10.582, 6.237, 8.817], [7.034, 11.371, 1.197], [0.656, 0.771, 7.625], [0.343, 7.072, 7.045], [4.631, 7.073, 0.783], [0.691, 3.079, 7.574], [0.031, 4.044, 10.728], [11.282, 7.594, 2.078], [1.238, 6.007, 5.198], [2.003, 5.576, 1.068], [3.29, 8.996, 0.734], [2.661, 2.001, 1.387], [1.643, 3.759, 5.568], [10.344, 0.51, 6.361], [10.744, 10.511, 4.745], [6.861, 6.782, 1.266], [4.91, 2.2, 9.295], [2.29, 1.485, 10.732], [5.478, 9.924, 8.38], [6.023, 1.122, 3.768], [8.973, 9.024, 7.759], [4.699, 3.383, 1.252], [0.888, 3.745, 1.95]]}}, "run_times": ["melt and quenches on learned NEPs in LAMMPS, and an anneal on PET-MAD-S 1.6, 6 runs (100 atoms): 4,450 to 7,091 s each on 4 vCPUs (AMD EPYC).", "r²SCAN+rVV10 relaxation in VASP, 6 runs (100 atoms): 409 to 1,230 s each on 16 vCPUs (AMD EPYC, Intel Xeon).", "r²SCAN response to a field in VASP, 3 runs (100 atoms): 723 to 2,934 s each on 16 vCPUs (AMD EPYC, Intel Xeon).", "r²SCAN+rVV10 force constants in VASP, 3 runs (100 atoms): 553 to 1,034 s each on 16 vCPUs (AMD EPYC, Intel Xeon).", "r²SCAN+rVV10 elastic constants in VASP, 6 runs (100 atoms): 902 to 1,538 s each on 16 vCPUs (AMD EPYC, Intel Xeon).", "HSE06 levels in VASP, 4 runs (100 atoms): 100 to 149 s each on 16 vCPUs (AMD EPYC, Intel Xeon).", "r²SCAN optical spectrum in VASP, 4 runs (100 atoms): 441 to 725 s each on 16 vCPUs (AMD EPYC, Intel Xeon).", "r²SCAN response to a field in VASP, with no result: 4,595 s on 16 vCPUs (AMD EPYC)."]}